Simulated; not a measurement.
{"formula": "Sr2LaTaN4", "space_group": "Pmn2_1", "property": "phonon spectrum", "method": {"name": "harmonic phonons by finite displacements in r²SCAN", "program": "The DFT code for the forces and phonopy 4.13 for the interpolation, with our own scripts for the force constants and sums", "known_error": "In our tests of r²SCAN on insulators without moments, the highest optical frequency at Γ, without any longitudinal shift, was typically 1.3% from the measured one (91 crystals) and the entropy at 298 K 1.2% (62), with nine in ten within about 6 and 4%, but one soft polar mode was 30% too low."}, "notes": ["The force constants are from frozen waves at 8 distinct wavevectors, on a superlattice that is at least 11 Å across.", "The LO–TO splitting is from Born charges and ε∞ found by perturbation theory with r²SCAN.", "The optical frequencies at Γ are without the shift of the longitudinal modes.", "The sums over the modes are given whether or not the crystal survives to each temperature, and leave out anharmonicity and thermal expansion.", "An instability between the calculated wavevectors could be missed, as could a weak one to a uniform strain.", "The Debye temperature is that of a Debye spectrum with the same mean frequency, and can lie far from the usual one, which rests on the sound waves.", "Wavevectors q are in the reciprocal axes of the conventional cell.", "The values leave out spin–orbit coupling.", "The remaining notes are on the crystal's structure and ground state.", "The gap in r²SCAN is typically 20 to 30% too narrow, by our tests."], "caution": "Some of these results are doubtful; see the notes after them.", "values": {"has_imaginary_modes": null, "highest_frequency_cm-1": 806, "optical_frequencies_at_gamma_cm-1": [54, 91, 93, 102, 107, 108, 112, 117, 133, 134, 144, 147, 150, 155, 168, 172, 172, 175, 182, 196, 200, 269, 271, 276, 288, 300, 319, 330, 368, 376, 382, 388, 411, 460, 468, 476, 499, 562, 582, 598, 615, 638, 659, 793, 793], "highest_longitudinal_frequency_at_gamma_cm-1": 797, "frequencies_at_zone_boundary_cm-1": {"q = (0, 1/2, 0)": [10, 21, 56, 74, 77, 82, 91, 102, 110, 112, 119, 133, 146, 146, 150, 154, 159, 160, 166, 166, 170, 177, 196, 207, 268, 274, 276, 284, 288, 301, 344, 352, 390, 393, 401, 430, 462, 472, 472, 508, 560, 596, 602, 622, 642, 711, 795, 796], "q = (1/2, 0, 0)": [41, 41, 58, 58, 92, 92, 111, 111, 123, 123, 126, 126, 136, 136, 148, 148, 159, 159, 166, 166, 184, 184, 193, 193, 269, 269, 290, 290, 339, 339, 351, 351, 382, 382, 392, 392, 469, 469, 482, 482, 587, 587, 628, 628, 680, 680, 793, 793], "q = (1/2, 0, 1/2)": [53, 53, 77, 77, 82, 82, 82, 82, 97, 97, 112, 112, 139, 139, 150, 150, 153, 153, 168, 168, 188, 188, 197, 197, 285, 285, 305, 305, 334, 334, 356, 356, 377, 377, 406, 406, 477, 477, 500, 500, 590, 590, 598, 598, 678, 678, 805, 805], "q = (1/2, 1/2, 0)": [56, 56, 75, 75, 82, 82, 94, 94, 120, 120, 139, 139, 147, 147, 152, 152, 155, 155, 162, 162, 176, 176, 183, 183, 265, 265, 296, 296, 330, 330, 346, 346, 372, 372, 433, 433, 459, 459, 469, 469, 580, 580, 630, 630, 679, 679, 795, 795], "q = (0, 0, 1/2)": [59, 59, 62, 62, 78, 78, 78, 78, 98, 98, 112, 112, 128, 128, 141, 141, 144, 144, 171, 171, 193, 193, 210, 210, 277, 277, 297, 297, 314, 314, 378, 378, 382, 382, 403, 403, 473, 473, 505, 505, 575, 575, 603, 603, 678, 678, 805, 805], "q = (1/2, 1/2, 1/2)": [63, 63, 76, 76, 82, 82, 97, 97, 110, 110, 110, 110, 120, 120, 132, 132, 168, 168, 172, 172, 182, 182, 190, 190, 286, 286, 308, 308, 317, 317, 349, 349, 376, 376, 424, 424, 469, 469, 482, 482, 613, 613, 617, 617, 659, 659, 805, 805], "q = (0, 1/2, 1/2)": [65, 65, 67, 67, 81, 81, 85, 85, 99, 99, 104, 104, 122, 122, 126, 126, 159, 159, 177, 177, 184, 184, 205, 205, 279, 279, 295, 295, 305, 305, 354, 354, 391, 391, 413, 413, 475, 475, 499, 499, 574, 574, 639, 639, 656, 656, 805, 805]}, "dispersion_cm-1": {"(ζ, 0, 0)": {"ζ = 0": [0, 0, 0, 54, 91, 93, 102, 107, 108, 112, 117, 133, 134, 144, 149, 150, 155, 168, 172, 175, 182, 196, 198, 200, 269, 276, 280, 288, 300, 319, 330, 368, 382, 388, 391, 411, 468, 469, 476, 499, 582, 598, 615, 638, 659, 693, 793, 793], "ζ = 1/4*": [14, 29, 48, 74, 80, 85, 106, 109, 113, 119, 124, 133, 134, 142, 146, 148, 156, 164, 169, 177, 179, 188, 196, 198, 267, 276, 281, 296, 319, 320, 339, 365, 384, 384, 392, 403, 469, 469, 476, 494, 583, 593, 618, 636, 666, 690, 793, 793], "ζ = 1/2": [41, 41, 58, 58, 92, 92, 111, 111, 123, 123, 126, 126, 136, 136, 148, 148, 159, 159, 166, 166, 184, 184, 193, 193, 269, 269, 290, 290, 339, 339, 351, 351, 382, 382, 392, 392, 469, 469, 482, 482, 587, 587, 628, 628, 680, 680, 793, 793]}, "(0, ζ, 0)": {"ζ = 0": [0, 0, 0, 54, 91, 93, 103, 107, 108, 112, 117, 133, 134, 144, 147, 150, 156, 169, 172, 172, 182, 188, 196, 206, 269, 271, 276, 288, 300, 319, 330, 368, 376, 382, 388, 457, 460, 468, 477, 499, 562, 582, 598, 615, 652, 717, 793, 796], "ζ = 1/4*": [6, 33, 44, 54, 87, 89, 97, 98, 102, 121, 124, 126, 141, 143, 150, 151, 155, 165, 167, 173, 176, 187, 194, 206, 268, 274, 274, 290, 295, 303, 334, 362, 383, 389, 393, 445, 461, 470, 474, 504, 561, 593, 597, 616, 648, 714, 795, 796], "ζ = 1/2": [10, 21, 56, 74, 77, 82, 91, 102, 110, 112, 119, 133, 146, 146, 150, 154, 159, 160, 166, 166, 170, 177, 196, 207, 268, 274, 276, 284, 288, 301, 344, 352, 390, 393, 401, 430, 462, 472, 472, 508, 560, 596, 602, 622, 642, 711, 795, 796]}, "(0, 0, ζ)": {"ζ = 0": [0, 0, 0, 54, 91, 93, 102, 107, 108, 112, 117, 133, 134, 145, 147, 155, 168, 171, 172, 172, 175, 183, 200, 211, 269, 271, 276, 291, 300, 319, 368, 368, 376, 382, 404, 411, 460, 468, 476, 500, 562, 582, 598, 638, 659, 709, 793, 797], "ζ = 1/4*": [38, 41, 60, 60, 77, 77, 92, 93, 102, 106, 106, 120, 124, 139, 150, 150, 157, 165, 169, 173, 184, 190, 200, 213, 274, 275, 286, 295, 304, 320, 372, 374, 378, 383, 405, 405, 466, 471, 489, 505, 564, 587, 590, 625, 663, 698, 799, 802], "ζ = 1/2": [59, 59, 62, 62, 78, 78, 78, 78, 98, 98, 112, 112, 128, 128, 141, 141, 144, 144, 171, 171, 193, 193, 210, 210, 277, 277, 297, 297, 314, 314, 378, 378, 382, 382, 403, 403, 473, 473, 505, 505, 575, 575, 603, 603, 678, 678, 805, 805]}}, "density_of_states": {"bin_width_cm-1": 50, "percent_of_modes": [3, 14, 17, 15, 2, 8, 6, 8, 4, 8, 1, 5, 4, 4, 0, 2, 2]}, "mean_frequency_cm-1": 299, "mean_frequency_by_element_cm-1": {"Sr": 144, "La": 126, "Ta": 178, "N": 450}, "debye_temperature_of_the_mean_frequency_K": 573, "widest_gap_cm-1": 76, "branch_groups": [{"branches": 24, "range_cm-1": [0, 213], "kinetic_energy_percent": {"Sr": 48, "La": 24, "Ta": 21}}, {"branches": 16, "range_cm-1": [264, 508], "kinetic_energy_percent": {"N": 92}}, {"branches": 6, "range_cm-1": [560, 717], "kinetic_energy_percent": {"N": 92}}, {"branches": 2, "range_cm-1": [793, 806], "kinetic_energy_percent": {"N": 99}}], "zero_point_energy_meV_per_atom": 55.6, "vibrational_free_energy_meV_per_atom": {"50 K": 55, "100 K": 52, "200 K": 38, "298 K": 16, "600 K": -90, "1000 K": -287}, "vibrational_entropy_J_per_K_mol_atoms": {"50 K": 2.8, "100 K": 8.3, "200 K": 18.0, "298 K": 25.5, "600 K": 41.0, "1000 K": 53.2}, "isochoric_heat_capacity_J_per_K_mol_atoms": {"50 K": 5.2, "100 K": 10.8, "200 K": 17.1, "298 K": 20.3, "600 K": 23.5, "1000 K": 24.4}, "isochoric_specific_heat_at_298_K_J_per_g_K": 0.294, "mean_on_site_force_constant_N_per_m": {"Sr": 128, "La": 174, "Ta": 583, "N": 194}, "rms_displacement_along_one_axis_at_298_K_Å": null, "rms_displacement_along_one_axis_at_0_K_Å": null, "rms_displacement_by_axis_at_298_K_Å": null}, "structure": {"cell": {"a": 7.745, "b": 7.073, "c": 5.701}, "sites": [["Sr", "4b", 0.2449, 0.167, 0], ["La", "2a", 0, 0.3609, 0.4941], ["Ta", "2a", 0, 0.6735, 0.9721], ["N", "2a", 0, 0.405, 0.0621], ["N", "2a", 0, 0.6662, 0.6345], ["N", "4b", 0.2183, 0.8053, 0.0495]], "relaxed_in": "r²SCAN", "starting_structure": "a calculated one from the Alexandria database"}, "ground_state": {"method": "r²SCAN", "program": "dft", "energy_above_hull_meV_per_atom": 18, "magnetic_order": "none"}, "notes_on_the_results": {"notes": ["No mode is imaginary at the wavevectors that were calculated. Between them the interpolation dips to 5i cm⁻¹ in a few modes, which is probably its own error.", "The zone's boundary is listed only where a wave doubles the cell. The softest mode there has 33% of its kinetic energy on Ta, 30% on Sr, 25% on La and 11% on N, and moves the atoms mostly along a.", "The displacements are unsettled and may be far off, and the sums at 50 to 200 K are less sure than the rest, since they rest on the longest waves, which the interpolation makes too soft.", "A mode at Γ or on the zone's boundary is too soft, beside the calculation's noise, to be sure of its frequency or that it's real.", "The dispersion's lines are in the reciprocal axes of the conventional cell, and run from Γ up to the wave that doubles the primitive cell. A point with * is interpolated, which is least sure for the lowest branches, and can make a real mode imaginary. At ζ = 0 the longitudinal modes have their shift for that direction. Here the interpolation may well make the lowest modes too soft."]}, "run_times": {"this_property": ["r²SCAN single point (16 atoms, 96 k-points): 32 s on 4 vCPUs (AMD EPYC).", "r²SCAN single point, 118 runs: from 11 s (16 atoms, 96 k-points) to 43 s (32 atoms, 48 k-points) on 16 vCPUs, summing to 50 min.", "r²SCAN DFPT permittivity and Born charges with their ground state (16 atoms, 48 k-points, further k-points of its own for the field's response): 22 s on 16 vCPUs (AMD EPYC).", "phonopy, phonon spectrum and thermal properties from given force constants (16 atoms): 4 s on 4 vCPUs (AMD EPYC).", "phonopy, phonon density of states from given force constants (16 atoms): 2 s on 4 vCPUs (AMD EPYC).", "phonopy, phonon dispersion from given force constants (16 atoms): 2 s on 4 vCPUs (AMD EPYC).", "Together these used 13 vCPU-hours."]}}